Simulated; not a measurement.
{"formula": "FeCoPd2", "space_group": "P4/mmm", "property": "magnetic ground state among collinear orders", "method": {"name": "r²SCAN", "program": "dft", "known_error": "On metals of V to Ni other than oxides and halides in our tests, it told rightly whether a magnet has a net moment or is an antiferromagnet in 82 of 96, made strong magnets' net moments 14% too large on average, and gave moments to 13 of 22 that have no magnetic order. Its competing phases and elements may have used any of our builds. Put on one zero, their energies agreed within 0.13 meV per atom in nine of ten, but about one magnetic run in fifty ended in another state."}, "notes": ["The moments are spins alone, and a site's is that within a sphere whose radius is about 0.4 of its atom's shortest bond.", "Moments that are too large can reverse the polarisation's sign, as they do in iron.", "r²SCAN puts the magnetic metals Cr, Fe and Co too low in energy beside many of their compounds, so one that has been made can seem unstable, most of all where that element is among its competing phases.", "In our tests r²SCAN made most magnetic metals' net moments too large, a few by over half. A weak moment can be several times too large, and even a large one may not be real."], "caution": "Some of these results are doubtful; see the notes after them.", "structure": {"cell": {"a": 3.792, "c": 3.736}, "sites": [["Fe", "1a", 0, 0, 0], ["Co", "1c", 0.5, 0.5, 0], ["Pd", "2e", 0, 0.5, 0.5]], "relaxed_in": "r²SCAN", "starting_structure": "a calculated one from the Alexandria database"}, "values": {"magnetic_order": "ferromagnetic", "kind_of_order_is_decided_in_this_method": true, "net_moment_μB_per_formula_unit": 5.94, "magnetisation_T": 1.29, "site_moments_μB": {"Fe": 3.37, "Co": 2.12, "Pd": 0.38}, "spin_polarisation_at_fermi_level_percent": -42, "list_of_orders": [{"order": "parallel spins", "energy_meV_per_magnetic_atom": 0}, {"order": "spins opposed in none of the Co–Fe pairs at 2.68 Å, half of the Fe–Fe pairs at 3.74 Å and none at 3.79 Å", "energy_meV_per_magnetic_atom": 45}, {"order": "spins opposed in none of the Co–Fe pairs at 2.68 Å, all of the Fe–Fe pairs at 3.74 Å and none at 3.79 Å", "energy_meV_per_magnetic_atom": 81}, {"order": "spins opposed in all of the Co–Fe pairs at 2.68 Å, all of the Fe–Fe pairs at 3.74 Å and none at 3.79 Å", "energy_meV_per_magnetic_atom": 241}, {"order": "Co opposed to Fe (spins opposed in all of the Co–Fe pairs at 2.68 Å, none of the Fe–Fe pairs at 3.74 Å and none at 3.79 Å) (1.6 μB on Co)", "energy_meV_per_magnetic_atom": 393}]}, "ground_state": {"method": "r²SCAN", "program": "dft", "energy_above_hull_meV_per_atom": 68}, "notes_on_the_results": {"notes": ["By their coarse meshes of k-points, the list's energies can be several meV off.", "The polarisation is averaged over about 0.1 eV, and is negative since it favours the minority spin.", "This is the lowest state found from 13 collinear starts. The list's distances and energies, per Fe or Co atom, are from rougher runs with fewer k-points, on the structure relaxed from parallel spins. With the two compared states relaxed and with the full k-points, the best other state of short period (spins opposed in none of the Co–Fe pairs at 2.68 Å, all of Fe–Fe at 3.74 Å and none at 3.79 Å) lies 76 meV per Fe or Co atom higher. An order that turns over less often, as with two layers up and two down, or unevenly, as with one spin in four, lies closer to parallel spins, at +43 meV per Fe or Co atom with the full k-points, but isn't counted as the best other state. The list leaves out further states, from +171 up."]}}